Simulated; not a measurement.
{"material": "WTe₂ on WSi₂N₄", "family": "stacked monolayers of unlike semiconductors", "design": {"first": "WSi2N4", "second": "WTe2"}, "what": "The band offsets of one monolayer on another. The barrier for an electron is the second sheet's conduction edge less the first's, and for a hole the first's valence edge less the second's. Where a sheet's two faces are of different elements, the one named last faces the other sheet. A polar sheet's free structure may be given either way up. No sheet's stability was tested. Structures are Cartesian, in Å.", "method": "Each free sheet is relaxed in r²SCAN+rVV10 within its structure type, after a rough relaxation in PBEsol. Its band edges against the vacuum are HSE06's, with r²SCAN's shift by spin–orbit coupling. A slightly strained common cell, relaxed in r²SCAN+rVV10, adds the dipole that joining makes. It stands for a twisted or incommensurate stack, on which the spacing and binding depend. The sheets' mixing of states and screening of each other are left out, as are excitons, and an alloy is one ordered cell. All is in VASP, without spin polarisation.", "check_against_measurements": {"summary": "No barrier for electrons was scored against a measurement in this family. Five between dichalcogenides of Mo, W or Pt were missed by 0.07 eV on average (Baranowski 2017, Li 2021, Catanzaro 2023, Zhao 2024, Zhang 2025). The one that was found for another sheet, from MoS₂ into BN, is converted from two measurements for holes that disagree (Xing 2020, Huberich 2026), and the calculation is 1.3 eV under their mean. The barrier for holes failed its check, mostly through doubtful measurements that it missed by up to 2.8 eV, as from WSe₂ into SnS₂ (Zribi 2019). It was 0.4 to 0.5 eV too small into BN from three dichalcogenides (Ulstrup 2019, Sushko 2020, Magorrian 2022), and 0.4 too large from MoSe₂ into PbI₂ (Xiao 2020). From WS₂ into GaS it is 0.97 eV, against 0.58 for stoichiometric GaS and 0.92 for a sulphur-poor film (Lu 2021). The least change below is a guess from those misses. No binding energy was checked.", "properties": {"barrier for electrons": {"bar": "unchecked", "least_change_taken_as_resolved": "0.6 eV"}}, "failed": {"barrier for holes": "an error in a change of 1.12 eV, against a bar of 0.35 and 1.07 for predicting no change, mostly through three doubtful measurements among nine"}}, "warnings": ["This is the prismatic form of WTe₂. The monolayer that is grown has the distorted 1T′ structure instead, with a far smaller gap (Tang et al., arXiv:1703.03151)."], "caution": "Some of these results are doubtful; see the notes after them.", "first": {"name": "WSi2N4", "formula": "WSi2N4", "structure_type": "seven planes, like MoSi₂N₄", "edges_against_the_facing_vacuum_eV": {"r2SCAN": {"valence": -5.199, "conduction": -2.913}, "HSE06": {"valence": -5.583, "conduction": -2.824}, "HSE06_with_spin_orbit_shift": {"valence": -5.598, "conduction": -2.868}}, "edges_in_this_cell's_zone": ["Γ", "K"], "gap_eV": 2.73, "least_direct_gap_eV": 2.76, "vacuum_rise_from_far_to_facing_side_eV": 0.0, "before_relaxing": {"symbols": ["N", "Si", "N", "W", "N", "Si", "N"], "cell": [[2.9484, 0.0, 0.0], [-1.4742, 2.553389, 0.0], [0.0, 0.0, 21.318539]], "positions": [[1.4742, 0.85113, 7.0], [0.0, 1.70226, 7.643982], [0.0, 1.70226, 9.463982], [0.0, 0.0, 10.659269], [0.0, 1.70226, 11.854557], [0.0, 1.70226, 13.674557], [1.4742, 0.85113, 14.318539]]}, "relaxed": {"symbols": ["N", "Si", "N", "W", "N", "Si", "N"], "cell": [[2.895136, 0.0, 0.0], [-1.447568, 2.507261, 0.0], [0.0, 0.0, 20.969224]], "positions": [[1.447568, 0.835754, 7.0], [0.0, 1.671507, 7.492922], [0.0, 1.671507, 9.227917], [0.0, -0.0, 10.484612], [0.0, 1.671507, 11.741307], [0.0, 1.671507, 13.476302], [1.447568, 0.835754, 13.969224]]}}, "second": {"name": "WTe2", "formula": "WTe2", "structure_type": "trigonal prisms, like MoS₂", "edges_against_the_facing_vacuum_eV": {"r2SCAN": {"valence": -4.834, "conduction": -3.668}, "HSE06": {"valence": -4.999, "conduction": -3.532}, "HSE06_with_spin_orbit_shift": {"valence": -4.718, "conduction": -3.578}}, "edges_in_this_cell's_zone": ["K", "K"], "gap_eV": 1.139, "least_direct_gap_eV": 1.139, "vacuum_rise_from_far_to_facing_side_eV": -0.0, "before_relaxing": {"symbols": ["Te", "W", "Te"], "cell": [[3.6025, 0.0, 0.0], [-1.80125, 3.119857, 0.0], [0.0, 0.0, 17.598054]], "positions": [[-0.0, 2.079904, 7.0], [0.0, 0.0, 8.799027], [-0.0, 2.079904, 10.598054]]}, "relaxed": {"symbols": ["Te", "W", "Te"], "cell": [[3.541878, 0.0, 0.0], [-1.770939, 3.067357, 0.0], [0.0, 0.0, 17.598324]], "positions": [[-0.0, 2.044904, 7.0], [-0.0, 0.0, 8.799162], [-0.0, 2.044904, 10.598324]]}}, "alignment": "type I, with both carriers lowest in WTe₂", "barriers_from_first_into_second_eV": {"electron": -0.567, "hole": -1.024}, "stack": {"principal_strains": [[0.009, 0.009], [-0.0088, -0.0088]], "spacing_A": 3.61, "rigid_binding_meV_per_A2": 19.2, "rise_of_second_sheet_by_the_dipole_eV": 0.143, "before_relaxing": {"symbols": ["N", "Si", "N", "W", "N", "Si", "N", "N", "Si", "N", "W", "N", "Si", "N", "N", "Si", "N", "W", "N", "Si", "N", "N", "Si", "N", "W", "N", "Si", "N", "N", "Si", "N", "W", "N", "Si", "N", "N", "Si", "N", "W", "N", "Si", "N", "N", "Si", "N", "W", "N", "Si", "N", "N", "Si", "N", "W", "N", "Si", "N", "N", "Si", "N", "W", "N", "Si", "N", "N", "Si", "N", "W", "N", "Si", "N", "N", "Si", "N", "W", "N", "Si", "N", "N", "Si", "N", "W", "N", "Si", "N", "N", "Si", "N", "W", "N", "Si", "N", "Te", "W", "Te", "Te", "W", "Te", "Te", "W", "Te", "Te", "W", "Te", "Te", "W", "Te", "Te", "W", "Te", "Te", "W", "Te", "Te", "W", "Te", "Te", "W", "Te"], "cell": [[10.532514, 0.0, 0.0], [-5.266257, 9.121424, 0.0], [0.0, 0.0, 27.852548]], "positions": [[-2.835677, 6.782597, 7.0], [-1.215291, 7.250363, 7.492922], [-1.215291, 7.250363, 9.227917], [-2.43058, 8.419776, 10.484612], [-1.215291, 7.250363, 11.741307], [-1.215291, 7.250363, 13.476302], [-2.835677, 6.782597, 13.969224], [0.0, 6.080949, 7.0], [1.620386, 6.548715, 7.492922], [1.620386, 6.548715, 9.227917], [0.405096, 7.718128, 10.484612], [1.620386, 6.548715, 11.741307], [1.620386, 6.548715, 13.476302], [0.0, 6.080949, 13.969224], [2.835677, 5.379301, 7.0], [4.456063, 5.847067, 7.492922], [4.456063, 5.847067, 9.227917], [3.240773, 7.01648, 10.484612], [4.456063, 5.847067, 11.741307], [4.456063, 5.847067, 13.476302], [2.835677, 5.379301, 13.969224], [5.671354, 4.677653, 7.0], [7.29174, 5.145419, 7.492922], [7.29174, 5.145419, 9.227917], [6.07645, 6.314832, 10.484612], [7.29174, 5.145419, 11.741307], [7.29174, 5.145419, 13.476302], [5.671354, 4.677653, 13.969224], [-2.025483, 3.976005, 7.0], [-0.405097, 4.443771, 7.492922], [-0.405097, 4.443771, 9.227917], [-1.620387, 5.613184, 10.484612], [-0.405097, 4.443771, 11.741307], [-0.405097, 4.443771, 13.476302], [-2.025483, 3.976005, 13.969224], [0.810193, 3.274357, 7.0], [2.43058, 3.742123, 7.492922], [2.43058, 3.742123, 9.227917], [1.21529, 4.911536, 10.484612], [2.43058, 3.742123, 11.741307], [2.43058, 3.742123, 13.476302], [0.810193, 3.274357, 13.969224], [3.64587, 2.572709, 7.0], [5.266256, 3.040475, 7.492922], [5.266256, 3.040475, 9.227917], [4.050967, 4.209888, 10.484612], [5.266256, 3.040475, 11.741307], [5.266256, 3.040475, 13.476302], [3.64587, 2.572709, 13.969224], [6.481547, 1.871061, 7.0], [8.101933, 2.338827, 7.492922], [8.101933, 2.338827, 9.227917], [6.886643, 3.50824, 10.484612], [8.101933, 2.338827, 11.741307], [8.101933, 2.338827, 13.476302], [6.481547, 1.871061, 13.969224], [9.317224, 1.169413, 7.0], [0.405096, 1.637179, 7.492922], [0.405096, 1.637179, 9.227917], [-0.810193, 2.806592, 10.484612], [0.405096, 1.637179, 11.741307], [0.405096, 1.637179, 13.476302], [9.317224, 1.169413, 13.969224], [1.620387, 0.467765, 7.0], [3.240773, 0.935531, 7.492922], [3.240773, 0.935531, 9.227917], [2.025483, 2.104944, 10.484612], [3.240773, 0.935531, 11.741307], [3.240773, 0.935531, 13.476302], [1.620387, 0.467765, 13.969224], [-0.810193, 8.887541, 7.0], [6.07645, 0.233883, 7.492922], [6.07645, 0.233883, 9.227917], [4.86116, 1.403296, 10.484612], [6.07645, 0.233883, 11.741307], [6.07645, 0.233883, 13.476302], [-0.810193, 8.887541, 13.969224], [2.025483, 8.185893, 7.0], [3.64587, 8.653659, 7.492922], [3.64587, 8.653659, 9.227917], [7.696837, 0.701648, 10.484612], [3.64587, 8.653659, 11.741307], [3.64587, 8.653659, 13.476302], [2.025483, 8.185893, 13.969224], [4.86116, 7.484245, 7.0], [-4.050967, 7.952011, 7.492922], [-4.050967, 7.952011, 9.227917], [0.0, 0.0, 10.484612], [-4.050967, 7.952011, 11.741307], [-4.050967, 7.952011, 13.476302], [4.86116, 7.484245, 13.969224], [-1.44542, 5.237458, 20.852548], [-3.200838, 6.250949, 19.053386], [-1.44542, 5.237458, 17.254224], [2.065418, 5.237458, 20.852548], [0.31, 6.250949, 19.053386], [2.065418, 5.237458, 17.254224], [5.576256, 5.237458, 20.852548], [3.820838, 6.250949, 19.053386], [5.576256, 5.237458, 17.254224], [0.309999, 2.196983, 20.852548], [-1.445419, 3.210475, 19.053386], [0.309999, 2.196983, 17.254224], [3.820837, 2.196983, 20.852548], [2.065419, 3.210475, 19.053386], [3.820837, 2.196983, 17.254224], [7.331675, 2.196983, 20.852548], [5.576257, 3.210475, 19.053386], [7.331675, 2.196983, 17.254224], [-3.200839, 8.277933, 20.852548], [0.31, 0.17, 19.053386], [-3.200839, 8.277933, 17.254224], [0.309999, 8.277933, 20.852548], [3.820838, 0.17, 19.053386], [0.309999, 8.277933, 17.254224], [3.820837, 8.277933, 20.852548], [7.331676, 0.17, 19.053386], [3.820837, 8.277933, 17.254224]]}, "relaxed": {"symbols": ["N", "Si", "N", "W", "N", "Si", "N", "N", "Si", "N", "W", "N", "Si", "N", "N", "Si", "N", "W", "N", "Si", "N", "N", "Si", "N", "W", "N", "Si", "N", "N", "Si", "N", "W", "N", "Si", "N", "N", "Si", "N", "W", "N", "Si", "N", "N", "Si", "N", "W", "N", "Si", "N", "N", "Si", "N", "W", "N", "Si", "N", "N", "Si", "N", "W", "N", "Si", "N", "N", "Si", "N", "W", "N", "Si", "N", "N", "Si", "N", "W", "N", "Si", "N", "N", "Si", "N", "W", "N", "Si", "N", "N", "Si", "N", "W", "N", "Si", "N", "Te", "W", "Te", "Te", "W", "Te", "Te", "W", "Te", "Te", "W", "Te", "Te", "W", "Te", "Te", "W", "Te", "Te", "W", "Te", "Te", "W", "Te", "Te", "W", "Te"], "cell": [[10.532514, 0.0, 0.0], [-5.266257, 9.121424, 0.0], [0.0, 0.0, 28.178889]], "positions": [[-2.835803, 6.782139, 7.000543], [-1.215312, 7.249775, 7.484666], [-1.21537, 7.250251, 9.223018], [-2.430775, 8.419507, 10.473202], [-1.215263, 7.249913, 11.724695], [-1.215556, 7.250034, 13.462358], [-2.835591, 6.780108, 13.945588], [-8e-06, 6.080929, 7.000577], [1.619905, 6.549017, 7.484652], [1.620368, 6.548948, 9.222953], [0.405012, 7.718118, 10.473529], [1.620065, 6.549104, 11.723903], [1.621024, 6.549217, 13.461176], [0.001251, 6.081875, 13.946603], [2.835394, 5.379469, 7.000874], [4.455607, 5.847623, 7.484299], [4.456197, 5.84718, 9.222], [3.240757, 7.016953, 10.473214], [4.456193, 5.847512, 11.721988], [4.457115, 5.846746, 13.458468], [2.838688, 5.380283, 13.939474], [5.670835, 4.677605, 7.000575], [7.291604, 5.144991, 7.484799], [7.291741, 5.145162, 9.222599], [6.076455, 6.314971, 10.473049], [7.292023, 5.144891, 11.723403], [7.291777, 5.143801, 13.460374], [5.671419, 4.674506, 13.936976], [-2.025211, 3.976113, 7.000864], [-0.404582, 4.444018, 7.484664], [-0.405074, 4.443722, 9.223017], [-1.620356, 5.613139, 10.473487], [-0.405069, 4.444416, 11.724367], [-0.404785, 4.444586, 13.461975], [-2.025602, 3.974456, 13.944881], [0.810593, 3.274437, 7.000518], [2.43094, 3.742147, 7.484731], [2.430698, 3.742138, 9.222369], [1.215204, 4.911751, 10.473229], [2.430789, 3.742698, 11.721865], [2.43145, 3.743654, 13.457914], [0.812135, 3.277524, 13.942689], [3.646145, 2.57221, 7.000544], [5.26625, 3.040463, 7.484584], [5.266322, 3.040357, 9.222578], [4.05106, 4.210144, 10.472601], [5.266203, 3.040088, 11.720516], [5.26543, 3.03968, 13.456002], [3.645148, 2.574336, 13.935818], [6.481824, 1.871466, 7.000593], [8.102659, 2.338937, 7.484386], [8.101922, 2.338678, 9.222266], [6.886924, 3.507956, 10.473165], [8.102203, 2.338848, 11.724265], [8.101269, 2.338348, 13.461976], [6.478325, 1.87048, 13.94005], [9.317501, 1.16963, 7.00006], [0.405627, 1.63719, 7.484244], [0.405089, 1.637233, 9.222335], [-0.810042, 2.806549, 10.473585], [0.404981, 1.63763, 11.724509], [0.40546, 1.638568, 13.463147], [9.316907, 1.169868, 13.945902], [1.620405, 0.467359, 7.000018], [3.240502, 0.9348, 7.484315], [3.240677, 0.935487, 9.22205], [2.025345, 2.104773, 10.473038], [3.240477, 0.934833, 11.722747], [3.239883, 0.93586, 13.459498], [1.620133, 0.469224, 13.943954], [-0.810179, 8.887172, 7.00086], [6.076226, 0.234132, 7.484826], [6.076409, 0.233956, 9.222644], [4.86093, 1.402997, 10.472997], [6.075864, 0.233643, 11.723905], [6.074989, 0.233657, 13.461285], [-0.812989, 8.888566, 13.944385], [2.025195, 8.186212, 7.000498], [3.645592, 8.654171, 7.48427], [3.645793, 8.653851, 9.222381], [7.697004, 0.701676, 10.473694], [3.645944, 8.653749, 11.724958], [3.646234, 8.653745, 13.463858], [2.024969, 8.18624, 13.945328], [4.860793, 7.484408, 7.0], [-4.051285, 7.951502, 7.484246], [-4.050994, 7.951933, 9.222292], [9e-06, 8.8e-05, 10.473752], [-4.050486, 7.951921, 11.724331], [-4.050502, 7.951465, 13.462846], [4.862868, 7.482341, 13.943368], [-1.445366, 5.237349, 21.178889], [-3.199757, 6.251416, 19.367069], [-1.444835, 5.238952, 17.550944], [2.065526, 5.237136, 21.178062], [0.309098, 6.251154, 19.366302], [2.061317, 5.237017, 17.552844], [5.575983, 5.237394, 21.178307], [3.820004, 6.251711, 19.365269], [5.576128, 5.240956, 17.55438], [0.310067, 2.196588, 21.178065], [-1.444487, 3.211506, 19.366275], [0.309465, 2.194672, 17.551767], [3.821013, 2.196894, 21.178158], [2.064315, 3.209642, 19.365788], [3.82187, 2.193822, 17.555057], [7.331663, 2.197204, 21.177865], [5.576938, 3.211159, 19.36573], [7.335456, 2.198923, 17.552727], [-3.20092, 8.278395, 21.178243], [0.309245, 0.16938, 19.365149], [-3.200487, 8.276199, 17.55152], [0.310306, 8.277981, 21.178235], [3.821903, 0.168505, 19.36645], [0.310518, 8.276878, 17.550847], [3.820673, 8.277938, 21.177826], [7.331647, 0.170177, 19.364994], [3.81891, 8.279335, 17.551068]]}}, "notes_on_the_results": {"warnings": ["One barrier is too near zero for this method to settle the type of alignment."]}, "run_times": ["r²SCAN+rVV10 relaxation of a free sheet in VASP, on 11×11 k-points (7 atoms): 219 s on 16 vCPUs (AMD EPYC).", "r²SCAN and HSE06 bands of a free sheet in VASP, on 18×18 k-points, 2 runs (3 to 7 atoms): 364 to 476 s each on 16 vCPUs (AMD EPYC, Intel Xeon).", "r²SCAN bands of a free sheet with spin–orbit coupling in VASP, on 36×36 k-points, 2 runs (3 to 7 atoms): 452 to 925 s each on 16 vCPUs (AMD EPYC).", "r²SCAN+rVV10 relaxation of a free sheet in VASP, on 9×9 k-points (3 atoms): 290 s on 16 vCPUs (Intel Xeon).", "r²SCAN+rVV10 search for the stack's spacing in VASP, on 2×2 k-points (118 atoms): 2,209 s on 60 vCPUs (AMD EPYC).", "r²SCAN+rVV10 relaxation of the stack in VASP, on 2×2 k-points (118 atoms): 2,015 s on 60 vCPUs (AMD EPYC).", "r²SCAN+rVV10 energy and dipole of the stack in VASP, on 2×2 k-points (118 atoms): 491 s on 60 vCPUs (Intel Xeon).", "r²SCAN+rVV10 energy and dipole of the stack's lower sheet in VASP, on 2×2 k-points (91 atoms): 609 s on 60 vCPUs (AMD EPYC).", "r²SCAN+rVV10 energy and dipole of the stack's upper sheet in VASP, on 2×2 k-points (27 atoms): 299 s on 60 vCPUs (AMD EPYC)."]}